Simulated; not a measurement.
{"formula": "Tl2NiPd3Se6", "space_group": "P-3m1", "property": "Bader charges", "method": {"name": "r²SCAN, with Bader's analysis of the density", "program": "our DFT code", "known_error": "In our tests on over 100 crystals, our DFT code's and VASP's mean charges of an element differed by 0.01 e in the median, and by about 0.3 e at most, in perchlorates, where our DFT code's match a calculation with all the electrons."}, "notes": ["A Bader charge is not an oxidation state: in a salt it's usually smaller, and in an alloy it also counts how the atoms share the space.", "Our own script averages the atoms' charges, and gives any maximum of the density on a bond between two like atoms of a non-metal or metalloid to those atoms.", "The values leave out spin–orbit coupling."], "caution": "The crystal's structure or ground state is in some doubt; see the notes after the results.", "structure": {"cell": {"a": 7.26, "c": 5.997}, "sites": [["Tl", "2d", "1/3", "2/3", 0.3616], ["Ni", "1a", 0, 0, 0], ["Pd", "3e", 0.5, 0, 0], ["Se", "6i", 0.1626, 0.8374, 0.7882]], "relaxed_in": "r²SCAN", "starting_structure": "a calculated one from the Open Quantum Materials Database"}, "values": {"mean_charges_e": {"Tl": 0.56, "Ni": 0.55, "Pd": 0.12, "Se": -0.34}, "mean_basin_volumes_Å3": {"Tl": 27.8, "Ni": 10.5, "Pd": 17.6, "Se": 25.8}}, "ground_state": {"method": "r²SCAN", "program": "our DFT code", "energy_above_hull_meV_per_atom": 0, "magnetic_order": "none"}, "notes_on_the_results": {"notes": ["The remaining notes are on the crystal's structure and ground state.", "Without spin–orbit coupling, a narrow gap in r²SCAN of a compound of Sb, Te, Hg or Tl can be too wide as well as too narrow."]}, "run_times": {"this_property": ["Our DFT code, r²SCAN single point with Bader charges (12 atoms, 150 k-points): 12 s on 4 vCPUs (AMD EPYC)."]}}